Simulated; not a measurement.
{"formula": "CoPd2Se4", "space_group": "Imma", "property": "orbital make-up of the electronic states", "method": {"name": "r²SCAN, with Löwdin's projections of the states", "program": "our DFT code", "known_error": "In our tests on 61 crystals, our DFT code and VASP agreed within 0.05 eV on a centre and 1 point on a share nine times in ten, but another choice of orbitals often changes a share by 10 to 60% of itself, and typically moves a centre by 0.1 eV, or by 0.3 for an early metal's d and 0.7 for a metal's p."}, "notes": ["Our DFT code projects the states on free atoms' orbitals, made orthogonal by Löwdin's method, and our own script averages over energy, so counts and shares are approximate.", "A shell's centre is the mean energy of the middle 80% of its filled states, over all its element's atoms, and its marks are the means around their 10% and 90% points. Its count includes its share of the bonds, so a formally empty shell has one too.", "Energies are from the Fermi level, and states are counted down to −12 eV, or −17 for Se 4p. A shell may have gaps between its marks, so its centre is a mean and needn't be a level. Weight in a distant band can pull a mark far out, and the centre too.", "Densities of states are of both spins, and are converged to about 5%, except beside narrow peaks and in dips. Those at the Fermi level are averaged over about 0.1 eV, so beside a steep edge they take in its tail.", "The rest of the states lies in shells that aren't named, such as most elements' outer s, or in no orbital, as between the atoms. Most metals' empty p shells aren't projected on, so their neighbours' counts and shares take in part of that weight.", "These states are calculated without spin–orbit coupling, which would split Se 4p."], "structure": {"cell": {"a": 7.151, "b": 7.417, "c": 10.291}, "sites": [["Co", "4c", 0.25, 0.25, 0.25], ["Pd", "4a", 0, 0, 0], ["Pd", "4e", 0, 0.25, 0.6304], ["Se", "8h", 0, 0.0351, 0.2445], ["Se", "8i", 0.2347, 0.25, 0.0193]], "relaxed_in": "r²SCAN", "starting_structure": "a calculated one from the Alexandria database"}, "values": {"filled_shells": {"Co 3d": {"electrons_per_atom": 7.7, "centre_eV": -1.84, "lower_mark_eV": -4.1, "upper_mark_eV": -0.8}, "Pd 4d": {"electrons_per_atom": 8.9, "centre_eV": -3.34, "lower_mark_eV": -5.5, "upper_mark_eV": -1.4}, "Se 4p": {"electrons_per_atom": 4.3, "centre_eV": -3.91, "lower_mark_eV": -6.1, "upper_mark_eV": -1.0}}, "states_at_the_fermi_level_per_eV_per_atom": 0.41, "mean_states_per_eV_per_atom_in_ranges_from_the_fermi_level": {"−1.5 to 0 eV": 0.8, "−0.3 to 0 eV": 0.49, "0 to 0.3 eV": 0.32, "0 to 1.5 eV": 0.55}, "shares_at_the_fermi_level_percent": {"Se 4p": 55, "Pd 4d": 24, "Co 3d": 15, "the rest": 5}, "states_at_the_fermi_level_per_eV_per_atom_of_its_element": {"Co 3d": 0.44, "Pd 4d": 0.35, "Se 4p": 0.39}}, "ground_state": {"method": "r²SCAN", "program": "our DFT code", "energy_above_hull_meV_per_atom": 20, "magnetic_order": "none"}, "notes_on_the_results": {"notes": ["Within 1.5 eV of the Fermi level the density of states, per eV and atom and averaged over about 0.1 eV, is highest (1.33) at −1.30 eV. Within 1.5 eV of the Fermi level it is lowest (0.29) at +0.30 eV."]}, "run_times": {"this_property": ["Our DFT code, r²SCAN single point with density of states (14 atoms, 6×6×6 k-mesh, 11×11×11 k-mesh for the density of states): 89 s on 16 vCPUs (Intel Xeon)."]}}